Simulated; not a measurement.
{"formula": "MgZrN2", "space_group": "I4_1/amd", "property": "vacancy", "of": {"defect": "Mg vacancy", "charge": 0}, "method": {"name": "r²SCAN supercell, relaxed in a fixed cell", "program": "dft", "known_error": "In 25 pure metals the vacancy's energy was 0.3 eV from the measured one on average and up to 1.1 eV off, and five vacancies other than O's in compounds with a gap were 0.2 to 1.1 eV too low; no alloy or metallic compound was checked, and of magnetic compounds only two oxides, whose O vacancies were 0.3 and 0.9 eV too high."}, "notes": ["It is in a supercell of 80 atoms that repeats every 10.0 Å.", "In the compound the chemical potential of Mg is at most its element's, and wherever it is lower, the vacancy costs less by as much.", "Only the neutral defect was calculated, though in a crystal with a gap a charged one may cost less."], "caution": "Some of these results are doubtful; see the notes after them.", "structure": {"origin_choice": 2, "cell": {"a": 4.457, "c": 9.209}, "sites": [["Mg", "4a", 0, 0.75, 0.125], ["Zr", "4b", 0, 0.25, 0.375], ["N", "8e", 0, 0.25, 0.1347]], "relaxed_in": "r²SCAN", "starting_structure": "a calculated one from the Materials Project"}, "values": {"formation_energy_with_its_atom_put_in_its_element_eV": 5.52, "the_same_with_no_atom_moved_eV": 6.65, "element_as": "hcp Mg (space group P6_3/mmc)", "change_of_net_moment_muB": null}, "ground_state": {"method": "r²SCAN", "program": "dft", "energy_above_hull_meV_per_atom": 0, "magnetic_order": "none"}, "notes_on_the_results": {"notes": ["Relaxing moves the nearest atoms: 6 N by 0.12 Å outwards.", "It has a moment of 0.70 μB. This cell's electrons don't divide between the spins in whole numbers, as a lone defect's would, so its moment is unsure. The crystal's gap in r²SCAN is 1.01 eV, and the vacancy leaves 2.0 holes in the valence band or near it. Electrons or holes crowd the band of so small a cell, and an estimate of that, 0.42 eV, has been taken off the energy. Even so, the vacancy's energy can lie 0.5 eV from a lone one's.", "Many real oxides, nitrides and halides trap a hole on one or two anions beside a cation's vacancy, and a functional without exact exchange tends to spread it. So such a vacancy's empty levels may lie much deeper in the gap, and nothing here shows that it is a shallow acceptor.", "A learned potential (PET-OMat) gave DFT its first guess, and found no other low minimum by pushing the atoms around this vacancy. Three further starting structures for DFT had a new bond between two of the vacancy's anions. Those gave no clearly lower form. Also relaxed: the same site from a starting structure with bonded anions, 2.48 eV higher (its largest move is N's 1.23 Å and its shortest new contact is N–N at 1.59 Å); the same site from a starting structure with bonded anions, 2.66 eV higher (its largest move is N's 1.24 Å, its shortest new contact is N–N at 1.51 Å and its highest filled level lies about 0.3 eV above the valence band); the same site from a starting structure with bonded anions, 3.10 eV higher (its largest move is N's 0.90 Å and its shortest new contact is N–N at 1.70 Å).", "The remaining notes are on the crystal's structure and ground state.", "At its size, the gap in r²SCAN is typically 20 to 40% too narrow, by our tests, and can be under half the real one."]}, "run_times": {"this_property": ["The learned potential PET-OMat, relaxations of a supercell with a vacancy (79 atoms, 1 defect position): 30 s on 16 vCPUs (Intel Xeon).", "r²SCAN relaxation in a fixed cell, 6 runs (8 k-points): from 34 s (80 atoms, 5 steps) to 66 s (79 atoms, 10 steps) on 16 vCPUs, summing to 5.4 min.", "r²SCAN single point, 10 runs (79 atoms, spin-polarised): from 34 s (8 k-points) to 91 s (18 k-points) on 16 vCPUs (AMD EPYC), summing to 8.8 min.", "r²SCAN single point, 2 runs (8 atoms): 4 s (80 k-points) and 14 s (180 k-points) on 4 vCPUs (Intel Xeon).", "Together these used 3.9 vCPU-hours.", "Its runs, timed or not, include those on the perfect crystal, but not any shared ones behind its element's energy."]}}